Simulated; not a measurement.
{"formula": "MoSe2", "space_group": "P6_3/mmc", "property": "a dopant's or impurity's charge states, levels and formation energy", "of": {"defect": "H on Se's site"}, "series": ["Guests on Se's site in MoSe2 (P6_3/mmc)", "H on Se's site in different crystals"], "results": {"r²SCAN+rVV10": {"method": {"name": "r²SCAN+rVV10 supercell at one k-point, searched from several starting structures in PBEsol, corrected for its size, and set against HSE06's band edges, with the energies of the states that are stable or nearly so from a larger supercell of 114 atoms at four k-points", "program": "VASP 6.6.1 for the supercells and the alignment of the band edges, and our DFT code for the host's permittivities, gap in HSE06 and competing phases, with our own scripts for the search, the relaxations and the size correction", "known_error": "As it's run here, 16 levels of single donors were 0.12 eV from measured ones on average, or 39% of their mean depth. It gave no value for 4 more, which may be the harder ones. The tests of the method as it's run here weren't blind: the calculation, and our rules for which values count, were refined after results on those cases had been seen, though nothing was fitted to them. With earlier builds and no larger supercell, a blind test missed our pass mark on 20 donors, whose depths were 0.15 eV from measured ones on average (75% of the mean depth). Formation energies were checked only for 8 interstitial 3d metals in Si, and were 0.43 eV (16%) from measured ones on average, and mostly too low.", "formation_energies": "They are VASP's, all raised by 0.03 eV, which is our DFT code's difference from it on single points at a charge of 0, each with its own elements. That is because VASP's PAW files here are lighter."}, "values": {"host_band_gap_in_HSE06_eV": 1.39, "stable_charges": [1, 0, -1], "transition_levels": [{"charges": "+1/0", "above_valence_band_eV": 0.42, "below_conduction_band_eV": 0.98}, {"charges": "0/-1", "above_valence_band_eV": 0.82, "below_conduction_band_eV": 0.57}], "formation_energy_with_fermi_level_at_valence_band_top_eV": {"+1": 1.71, "0": 2.13, "-1": 2.95, "-2": 4.77}, "formation_energy_with_fermi_level_in_mid_gap_eV": 2.13, "growth_for_these_energies": {"favours_the_defect": "most", "chemical_potentials_from_elements_at_0_K_eV": {"H": -0.71, "Se": -1.13}, "in_equilibrium_with": ["H₂ gas at 1000 K and 1 bar", "elemental Mo"]}, "unpaired_electrons": {"+1": 0, "0": 1, "-1": 2}, "capture_of_a_carrier": {"check_of_the_relaxation_energy": {"method": "r²SCAN+rVV10 in VASP, on its own structures, corrected for each cell's size", "in_the_first_supercell_at_one_k_point_eV": 0.06, "in_114_atoms_with_four_k_points_eV": 0.07}, "charge_before": -1, "captures": "hole", "zero_phonon_line_eV": 0.82, "relaxation_energy_eV": 0.06, "mean_phonon_energy_meV": null, "huang_rhys_factor": null, "classical_barrier_to_nonradiative_capture_eV": null, "emission_peak_if_radiative_eV": 0.76, "emission_width_at_300_K_eV": 0.14}}, "bader_charges": {"method": "Bader's partition of r²SCAN+rVV10's density in our DFT code, on VASP's structures and spins, in units of e. They are usually much smaller than formal charges.", "by_the_cell's_charge": {"+1": {"guest": -0.44, "atom_that_it_replaces": -0.53, "nearest_neighbours": [{"element": "Mo", "count": 3, "mean_charge": 1.07, "in_the_perfect_crystal": 1.07}]}, "0": {"guest": -0.43, "atom_that_it_replaces": -0.53, "nearest_neighbours": [{"element": "Mo", "count": 3, "mean_charge": 1.05, "in_the_perfect_crystal": 1.07}]}, "−1": {"guest": -0.42, "atom_that_it_replaces": -0.53, "nearest_neighbours": [{"element": "Mo", "count": 3, "mean_charge": 1.02, "in_the_perfect_crystal": 1.07}]}}}, "second_code": {"method": "Our DFT code repeated the stable states in r²SCAN+rVV10 as single points on VASP's structures and spins, with its own PAW files and its own energies of the elements. It then searched each for a lower electronic state, with the spin free and the atoms held. The structures, the band edges, any change in a larger supercell and any hydrogen-like estimate are taken from the first calculation, so those aren't checked.", "levels_above_valence_band": {"(+1/0)": {"VASP_eV": 0.42, "dft_eV": 0.42, "difference_as_percent_of_the_gap": 0.2}, "(0/−1)": {"VASP_eV": 0.82, "dft_eV": 0.82, "difference_as_percent_of_the_gap": -0.3}}, "formation_energy_from_the_elements_in_mid_gap": {"VASP_eV": 2.52, "dft_eV": 2.55, "difference_as_percent": 1.1}, "search_by_charge": {"+1": "It found no state more than 0.05 eV lower.", "0": "It found no state more than 0.05 eV lower.", "−1": "It found no state more than 0.05 eV lower."}}, "g0w0": {"method": "Our DFT code ran G₀W₀ from r²SCAN, without spin–orbit coupling, on the host's own cell, with a k-mesh of 5×5×2, and on the defect's closed shells, with the supercell's 54 sites and one k-point. A closed shell's quasiparticle gives the level with the atoms held, and our own code corrects that for the cell's size, taking its charge as a point. It also adds the change that treating the layers as dielectric slabs makes to r²SCAN+rVV10's level in that cell. VASP's energy of the relaxation that follows is added where an electron leaves, and subtracted where one arrives. A level that takes several electrons at once is the mean of its steps. These levels weren't converged in the cell's size or checked against measurements, and a d or f level can depend strongly on the functional from which G₀W₀ starts.", "host's_gap_eV": 1.3, "levels": {"(+1/0)": {"r²SCAN+rVV10's_level_as_percent_of_HSE06's_gap": 30, "G₀W₀'s_level_above_its_valence_band_eV": 0.38, "as_percent_of_its_gap": 29, "steps": [{"from_charge": 1, "to_charge": 0, "G₀W₀'s_level_with_the_atoms_held_eV": 0.42, "r²SCAN+rVV10's_relaxation_energy_eV": 0.06, "change_in_a_larger_supercell_eV": 0.02}]}}}}, "HSE06": {"method": {"name": "HSE06 supercell at one k-point, with the atoms relaxed from where r²SCAN+rVV10 left them after a search in PBEsol, and corrected for its size, with r²SCAN+rVV10's changes of energy in a larger supercell of 114 atoms at four k-points", "program": "Our DFT code, after the semilocal runs in VASP 6.6.1, with our own scripts for the search, the relaxations and the size correction", "known_error": "As it's run here, 19 levels of single donors were 0.10 eV from measured ones on average, or 32% of their mean depth. It gave no value for 1 more, which may be the harder ones. The tests of the method as it's run here weren't blind: the calculation, and our rules for which values count, were refined after results on those cases had been seen, though nothing was fitted to them. With an earlier build of VASP, no larger supercell and the atoms held, a blind test missed our pass mark on 20 donors, whose depths were 0.13 eV from measured ones on average (59% of the mean depth)."}, "values": {"host_band_gap_eV": 1.41, "stable_charges": [1, 0, -1], "transition_levels": [{"charges": "+1/0", "above_valence_band_eV": 0.3, "below_conduction_band_eV": 1.11}, {"charges": "0/-1", "above_valence_band_eV": 0.66, "below_conduction_band_eV": 0.75}]}}, "DD-RSH-CAM": {"method": {"name": "DD-RSH-CAM supercell at one k-point, with the atoms relaxed from where r²SCAN+rVV10 left them after a search in PBEsol, and corrected for its size, with r²SCAN+rVV10's changes of energy in a larger supercell of 114 atoms at four k-points", "program": "Our DFT code, after the semilocal runs in VASP 6.6.1, with our own scripts for the search, the relaxations and the size correction", "known_error": "As it's run here, 20 levels of single donors were 0.15 eV from measured ones on average, or 50% of their mean depth, and mostly too deep. The tests of the method as it's run here weren't blind: the calculation, and our rules for which values count, were refined after results on those cases had been seen, though nothing was fitted to them. With an earlier build of VASP, no larger supercell and the atoms held, a blind test missed our pass mark on 17 donors, whose depths were 0.19 eV from measured ones on average (79% of the mean depth)."}, "values": {"host_band_gap_eV": 1.38, "stable_charges": [1, 0, -1], "transition_levels": [{"charges": "+1/0", "above_valence_band_eV": 0.29, "below_conduction_band_eV": 1.1}, {"charges": "0/-1", "above_valence_band_eV": 0.64, "below_conduction_band_eV": 0.75}]}}}, "formation_energy_from_the_elements_in_mid_gap": {"about": "The guest comes from its element at 0 K, and any atom that it replaces returns to its own, so no compound limits their chemical potentials. The Fermi level is in the middle of HSE06's gap, and each method has its own lowest charge there. The elements have r²SCAN's structures and magnetic orders in each method, but for weak moments and moves worth under 0.05 eV, and any change that r²SCAN found in a larger supercell is added in each. Unless it's noted otherwise, the r²SCAN and rev-vdW-DF2 values are VASP's, shifted by our DFT code's difference from it on single points in r²SCAN. The HSE06 value comes from the same code and supercells as its levels, with no dispersion forces. The rev-vdW-DF2 value comes from single points in VASP on r²SCAN's structures and spins, at each charge within 0.5 eV of the lowest in r²SCAN. HSE06's and rev-vdW-DF2's formation energies haven't been checked against measurements. The charge in mid-gap is 0 in r²SCAN+rVV10, −1 in HSE06, 0 in rev-vdW-DF2.", "r²SCAN+rVV10": {"program": "VASP, shifted towards our DFT code", "charge": 0, "energy_eV": 2.55}, "HSE06": {"program": "our DFT code", "charge": -1, "energy_eV": 2.42, "by_charge_with_fermi_level_at_valence_band_top_eV": {"+1": 2.16, "0": 2.46, "−1": 3.13}}, "rev-vdW-DF2": {"program": "VASP, shifted towards our DFT code", "charge": 0, "energy_eV": 2.56}, "agreement": {"on_the_sign": "they agree", "spread_eV": 0.14, "spread_as_percent_of_the_mean_size": 6}}, "explaining_quantities": {"about": "These are for the first supercell, and the charges that came out stable, except those whose energy is only an estimate. Each functional relaxes from the last one's structure, and stops once it's predicted to gain under 8 meV more (16 in r²SCAN, after its first step), so distances may be a few hundredths of an Å off its own minimum, or still the last one's. One k-point can split bonds that should be equal, by as much as 6% for a soft centre in a narrow gap, and so a splitting of that size doesn't show a real distortion. A guest's move off its site may be false too. Orbitals are Kohn–Sham ones at the supercell's one k-point, which misses the band edges, and count from that functional's own valence-band top with no correction for the cell's charge, so they aren't transition levels. The nearest atoms needn't all be bonded.", "host_band_edges_on_r²SCAN+rVV10's_structure_with_the_mean_potentials_aligned": {"r²SCAN+rVV10": {"valence_band_top_eV": 0.0, "conduction_band_bottom_eV": 0.98}, "HSE06": {"valence_band_top_eV": -0.24, "conduction_band_bottom_eV": 1.15}}, "host_static_permittivity_in_r²SCAN_principal_values": [6.8, 16.4, 16.4], "r²SCAN+rVV10": {"moments_and_shares": "within VASP's atomic spheres", "nearest_atoms_of_the_replaced_atom_Å": {"Mo": [2.52, 2.53, 2.53]}, "by_charge": {"+1": {"no_atom_moved_in_this_functional": true, "nearest_atoms_Å": {"Mo": [2.05, 2.06, 2.06]}, "guest_off_its_site_Å": 0.75, "largest_move_of_a_host_atom_Å": 0.07, "the_cell's_moment_μB": 0, "highest_filled_orbital": {"eV": -0.32, "percent_on_the_guest": 0}, "lowest_empty_orbital": {"eV": 0.19, "percent_on_the_guest": 0}}, "0": {"no_atom_moved_in_this_functional": true, "nearest_atoms_Å": {"Mo": [2.04, 2.05, 2.07]}, "guest_off_its_site_Å": 0.79, "largest_move_of_a_host_atom_Å": 0.1, "the_cell's_moment_μB": 1, "moment_on_the_guest_μB": -0.01, "highest_filled_orbital": {"eV": 0.16, "percent_on_the_guest": 0}, "lowest_empty_orbital": {"eV": 0.61, "percent_on_the_guest": 0}}, "-1": {"no_atom_moved_in_this_functional": true, "nearest_atoms_Å": {"Mo": [2.0, 2.02, 2.19]}, "guest_off_its_site_Å": 0.8, "largest_move_of_a_host_atom_Å": 0.07, "the_cell's_moment_μB": 2, "moment_on_the_guest_μB": -0.02, "highest_filled_orbital": {"eV": 0.59, "percent_on_the_guest": 0}, "lowest_empty_orbital": {"eV": 1.29, "percent_on_the_guest": 0}}}}, "HSE06": {"moments_and_shares": "Hirshfeld's and Voronoi's, in our DFT code", "nearest_atoms_of_the_replaced_atom_Å": {"Mo": [2.51, 2.51, 2.52]}, "by_charge": {"+1": {"nearest_atoms_Å": {"Mo": [2.08, 2.08, 2.08]}, "guest_off_its_site_Å": 0.67, "largest_move_of_a_host_atom_Å": 0.07, "the_cell's_moment_μB": 0, "highest_filled_orbital": {"eV": -0.33, "percent_on_the_guest": 0}, "lowest_empty_orbital": {"eV": 0.59, "percent_on_the_guest": 8}}, "0": {"nearest_atoms_Å": {"Mo": [2.04, 2.06, 2.11]}, "guest_off_its_site_Å": 0.74, "largest_move_of_a_host_atom_Å": 0.1, "the_cell's_moment_μB": 1, "moment_on_the_guest_μB": 0.01, "highest_filled_orbital": {"eV": -0.02, "percent_on_the_guest": 7}, "lowest_empty_orbital": {"eV": 1.03, "percent_on_the_guest": 8}}, "-1": {"nearest_atoms_Å": {"Mo": [2.0, 2.03, 2.19]}, "guest_off_its_site_Å": 0.78, "largest_move_of_a_host_atom_Å": 0.08, "the_cell's_moment_μB": 2, "moment_on_the_guest_μB": 0.02, "highest_filled_orbital": {"eV": 0.39, "percent_on_the_guest": 8}, "lowest_empty_orbital": {"eV": 1.7, "percent_on_the_guest": 0}}}}, "DD-RSH-CAM": {"moments_and_shares": "Hirshfeld's and Voronoi's, in our DFT code", "nearest_atoms_of_the_replaced_atom_Å": {"Mo": [2.51, 2.52, 2.52]}, "by_charge": {"+1": {"nearest_atoms_Å": {"Mo": [2.07, 2.08, 2.08]}, "guest_off_its_site_Å": 0.68, "largest_move_of_a_host_atom_Å": 0.07, "the_cell's_moment_μB": 0, "highest_filled_orbital": {"eV": -0.32, "percent_on_the_guest": 0}, "lowest_empty_orbital": {"eV": 0.6, "percent_on_the_guest": 8}}, "0": {"nearest_atoms_Å": {"Mo": [2.03, 2.05, 2.1]}, "guest_off_its_site_Å": 0.75, "largest_move_of_a_host_atom_Å": 0.1, "the_cell's_moment_μB": 1, "moment_on_the_guest_μB": 0.01, "highest_filled_orbital": {"eV": -0.04, "percent_on_the_guest": 6}, "lowest_empty_orbital": {"eV": 1.01, "percent_on_the_guest": 8}}, "-1": {"nearest_atoms_Å": {"Mo": [2.0, 2.02, 2.18]}, "guest_off_its_site_Å": 0.8, "largest_move_of_a_host_atom_Å": 0.08, "the_cell's_moment_μB": 2, "moment_on_the_guest_μB": 0.02, "highest_filled_orbital": {"eV": 0.34, "percent_on_the_guest": 8}, "lowest_empty_orbital": {"eV": 1.68, "percent_on_the_guest": 0}}}}}, "structure": {"host": {"relaxed_in": "r²SCAN+rVV10", "relaxed_by": "our DFT code", "cell": {"a": 3.305, "c": 13.093}, "sites": [["Mo", "2c", "1/3", "2/3", 0.25], ["Se", "4f", "1/3", "2/3", 0.6234]], "starting_structure": "a calculated one from the Materials Project"}, "defect_in_r²SCAN+rVV10": {"supercell_vectors_Å": [[9.916, 0.0, 0.0], [4.958, 8.588, 0.0], [0.0, 0.0, 13.093]], "the_16_nearest_atoms_from_the_guest_by_charge_Å": {"+1": [["Mo", -0.02, 1.84, 0.91], ["Mo", -1.6, -0.94, 0.9], ["Mo", 1.59, -0.95, 0.91], ["Se", -0.01, -0.02, 2.62], ["Se", 1.61, 2.79, -0.78], ["Se", 3.23, -0.02, -0.77], ["Se", -1.63, 2.79, -0.78], ["Se", 1.61, -2.83, -0.78], ["Se", -3.26, -0.02, -0.77], ["Se", -1.63, -2.84, -0.77], ["Mo", 3.26, 1.87, 0.89], ["Mo", -3.28, 1.88, 0.88], ["Mo", 0.0, -3.79, 0.88], ["Se", 1.61, 2.84, 2.54], ["Se", 3.27, -0.04, 2.54], ["Se", -3.3, -0.05, 2.53]], "0": [["Mo", -1.63, -0.85, 0.87], ["Mo", 1.57, -0.95, 0.92], ["Mo", -0.11, 1.87, 0.89], ["Se", -0.04, 0.01, 2.61], ["Se", 3.19, 0.0, -0.79], ["Se", 1.55, 2.82, -0.78], ["Se", 1.58, -2.8, -0.8], ["Se", -1.67, -2.78, -0.78], ["Se", -3.3, 0.03, -0.8], ["Se", -1.7, 2.83, -0.82], ["Mo", 3.24, 1.91, 0.85], ["Mo", -0.03, -3.78, 0.86], ["Mo", -3.33, 1.92, 0.86], ["Se", 3.26, 0.01, 2.52], ["Se", 1.58, 2.87, 2.5], ["Se", -1.71, -2.82, 2.49]], "-1": [["Mo", -1.6, -0.81, 0.89], ["Mo", 1.61, -0.82, 0.89], ["Mo", 0.0, 1.99, 0.9], ["Se", 0.0, 0.12, 2.59], ["Se", -1.62, -2.7, -0.81], ["Se", 1.63, -2.7, -0.81], ["Se", -3.24, 0.11, -0.8], ["Se", 3.24, 0.11, -0.8], ["Se", 1.62, 2.93, -0.8], ["Se", -1.62, 2.93, -0.81], ["Mo", 0.01, -3.69, 0.84], ["Mo", -3.29, 2.02, 0.84], ["Mo", 3.3, 2.02, 0.84], ["Se", -1.65, -2.75, 2.5], ["Se", 1.66, -2.75, 2.5], ["Se", -3.3, 0.11, 2.5]]}}}, "notes": {"on all the methods": ["Charges from +1 to −3 were calculated, in a supercell of 54 atoms whose images lie 9.9 Å apart. There, at one mean-value k-point, away from Γ, VASP relaxed 45 defect structures with PBEsol, and then, with r²SCAN+rVV10, the best at each charge that the defect held. A relaxation stops, often at its first step in the second functional, once it is predicted to gain under 4 meV more in the first or 8 meV in the second (16 after its first step), and that gain is counted. One that runs out of steps may have up to 50 meV left. The size correction (after Kumagai and Oba) uses a static permittivity of 6.8 to 16.4 by axis. That correction takes the crystal as uniform, and served for the search's comparisons of sites, structures and spins in PBEsol and r²SCAN+rVV10, and for relaxation energies. For the formation energies and levels it was then replaced, in each functional and supercell, by a like correction for a Gaussian charge in a stack of dielectric slabs, one for each layer, with 0.6 Å of vacuum between them and the same overall permittivities. That includes a dipole across the nearest gap between layers, whose size was matched to the far atoms' potentials. None of the tests against measurements used the slabs. Of the structures in PBEsol, 24 began from random distortions, at charges of +1, 0, −1 and −2. Where PBEsol left other forms near the best there, the lowest few were relaxed in r²SCAN+rVV10 too. Last, four in PBEsol began from the best structure of a nearby charge. That stage found no clearly lower state that is counted. Since the first supercell's size can decide between close structures, one more of them, at a charge of 0, was relaxed in r²SCAN+rVV10 in a larger one too. No clearly lower state came of that.", "Each layer's mean position in its plane was held, since in a supercell one defect can make whole layers slide, as it couldn't in a large crystal.", "Only the nearest neighbours are listed, so longer bonds may be left out.", "Every value leaves out spin–orbit coupling, which in r²SCAN+rVV10 hardly changes the host's gap.", "The host was relaxed with its symmetry kept. On a coarser k-mesh that both codes took, VASP's gap with the supercell's PAW files differs from our DFT code's in HSE06 by −0.001 eV (−0.1%), and in DD-RSH-CAM by +0.014 eV (+1.0%).", "DD-RSH-CAM's share of exact exchange comes from the electronic permittivity in r²SCAN, and wasn't made self-consistent. Fitted to the screening in the random-phase approximation on r²SCAN's bands, its inverse range is 1.35 Å⁻¹.", "The search can still miss a lower structure. In 91 settled defects of a random sample, twelve further random starting structures at each charge that they held lowered the least energy at some Fermi level by over 0.1 eV in 11, in r²SCAN's first supercell. The median of those falls was 0.4 eV (17% of the gap), and the largest 1.9 eV. Counting unstable charges too, 27 of 424 states fell by over 0.1 eV. This record's values include no such further random structures.", "To scale any error here, 0.1 eV is 7.2% of this crystal's gap in HSE06. The tests and other runs of ours that the methods' notes cite mostly used earlier builds of the programs."], "on r²SCAN+rVV10": ["Aligned by the mean electrostatic potential, HSE06's valence-band top lies 0.24 eV below r²SCAN+rVV10's, and its conduction-band bottom 0.18 eV above r²SCAN+rVV10's, whose gap is 0.98 eV with the supercell's settings. Unless it is said below, a deep level stays put while those edges move, so its depth changes by that edge's shift.", "With r²SCAN+rVV10, VASP also relaxed the states that are stable or nearly so in a larger supercell, of 114 atoms whose images lie 14.4 Å apart, and corrected them likewise. That changed their energies by −0.08 eV at +1, −0.06 eV at 0 and −0.06 eV at −1. In that cell they and the perfect crystal were last relaxed with four k-points in place of one, which by itself changed their energies by up to 0.01 eV. The results include those changes, while the structures and the relaxation that follows a capture are the first cell's. Any other charge takes the change of the nearest one that was repeated. Counting from the valence-band top, the first cell alone gave (+1/0) at 0.40 eV; (0/−1) at 0.82 eV.", "At a charge of +1, it has 3 Mo at 2.06 Å, where Se had 3 Mo at 2.53 Å, and lies 0.7 Å off the site. At a charge of 0, with one unpaired electron and 81% of the atoms' spin on two Mo, it has 3 Mo at 2.04 to 2.07 Å, where Se had 3 Mo at 2.53 Å, and lies 0.8 Å off the site. At a charge of −1, with two unpaired electrons and 86% of the atoms' spin on three Mo, it has 3 Mo at 2.00 to 2.19 Å, where Se had 3 Mo at 2.53 Å, and lies 0.8 Å off the site.", "At a charge of −1 the defect can capture a hole from the valence-band top, which frees 0.82 eV. The atoms then move, by 1.2 amu^½ Å in mass-weighted distance, and give 0.06 eV to phonons, so the emission peaks at 0.76 eV. They relax too little within the cell for the phonons' energy to be told from noise, but by a classical estimate the band is 0.14 eV wide at half its height at 300 K. As it came, that energy is 36 meV, for a Huang–Rhys factor of 1.8, which is only for information. The two states' parabolas cross 2.2 eV up, which is the classical barrier to capture without light. Any error in HSE06's gap passes into these energies. With so little relaxation the barrier can't be told from noise either. In our tests of an earlier version of this method in GaN, emission peaks were 0.15 to 0.9 eV too low, or 4 to 26% of its gap.", "With the Fermi level at the valence-band top, the formation energy is 6.94 eV at a charge of −3. By these runs that charge is never stable, and in a larger cell the defect may not keep it.", "H₂ is taken as no richer than at 1000 K and 1 bar, and all else is at 0 K.", "At a charge of −2, where it isn't stable, the last carriers may be the band's own, which only so small a cell holds near the defect.", "The chemical potentials rest on energies at 0 K in r²SCAN+rVV10, by our DFT code, of the elements, the host and any competing phases, each relaxed within its symmetry and searched for lower magnetic states in small cells. Those phases were picked from lists of known and predicted crystals by earlier calculations and learned potentials' estimates, so one may have been missed. Unmeasured cells that seem to be only the host with a little of the guest weren't counted."], "on HSE06": ["Our DFT code then relaxed the perfect cell and six of the defect's structures in HSE06, on the same lattice but without dispersion forces. The perfect cell's atoms moved by up to 0.02 Å, which gained 0.16 eV, and the defect's structures were given the same moves beforehand. The valence-band top and the gap of 1.41 eV are HSE06's by our DFT code for the crystal's own cell, whose atoms were relaxed likewise, but on a k-mesh and with its symmetry kept. That widened the gap by 0.02 eV.", "At each structure's end our DFT code searched for a lower electronic state, with the net spin free. The atoms were held in that search, so it can miss a state that is lower only once they have moved. At a charge of −3 it found a state 0.46 eV lower, with a net moment of 0.0 μB, which isn't counted, since the host's atoms take moments in it.", "With r²SCAN+rVV10, VASP also relaxed the states that are stable or nearly so in a larger supercell, of 114 atoms whose images lie 14.4 Å apart, and corrected them likewise. That changed their energies by −0.08 eV at +1, −0.06 eV at 0 and −0.06 eV at −1. In that cell they and the perfect crystal were last relaxed with four k-points in place of one, which by itself changed their energies by up to 0.01 eV. HSE06 wasn't run in that cell, and its energies at those charges are given the same changes. Any other charge takes the change of the nearest one that was repeated.", "As the Fermi level rises through the gap, the defect's charge goes from +1 to 0, then −1. (+1/0) lies 0.30 eV above the valence-band top and 1.11 eV below the conduction-band bottom. (0/−1) lies 0.66 eV above the valence-band top and 0.75 eV below the conduction-band bottom.", "Counting from the valence-band top, the study from r²SCAN+rVV10's energies, in HSE06's gap of 1.39 eV on r²SCAN's structure, has (+1/0) at 0.42 eV; (0/−1) at 0.82 eV.", "At a charge of +1, it has 3 Mo at 2.08 Å, where Se had 3 Mo at 2.51 Å, and lies 0.7 Å off the site. At a charge of 0, with one unpaired electron and 73% of the atoms' spin on two Mo, it has 3 Mo at 2.04 to 2.11 Å, where Se had 3 Mo at 2.51 Å, and lies 0.7 Å off the site. At a charge of −1, with two unpaired electrons and 77% of the atoms' spin on three Mo, it has 3 Mo at 2.00 to 2.19 Å, where Se had 3 Mo at 2.51 Å, and lies 0.8 Å off the site.", "The defect's own relaxation in HSE06 gained 0.00 eV at +1, 0.01 eV at 0, 0.01 eV at −1, 0.14 eV at −2 and 0.01 eV at −3.", "At a charge of 0 the defect can capture an electron from the conduction-band bottom, which frees 0.75 eV. The atoms then move, by 1.3 amu^½ Å in mass-weighted distance, and give 0.08 eV to phonons, so the emission peaks at 0.67 eV. By the forces that set off that motion, the phonons' mean energy is 44 meV, and so the Huang–Rhys factor is 1.9. That makes the band 0.14 eV wide at half its height in the cold, and 0.17 eV at 300 K. The two states' parabolas cross 1.3 eV up, which is the classical barrier to capture without light. Any error in HSE06's gap passes into these energies. Stiff modes rule the phonons' mean energy, so the Huang–Rhys factor is a lower bound. This hybrid's light, as it's calculated here, wasn't checked against measurement."], "on DD-RSH-CAM": ["Our DFT code then relaxed the perfect cell and six of the defect's structures in DD-RSH-CAM, on the same lattice but without dispersion forces. The perfect cell's atoms moved by up to 0.02 Å, which gained 0.14 eV, and the defect's structures were given the same moves beforehand. The valence-band top and the gap of 1.38 eV are DD-RSH-CAM's by our DFT code for the crystal's own cell, whose atoms were relaxed likewise, but on a k-mesh and with its symmetry kept. That widened the gap by 0.02 eV. DD-RSH-CAM's share of exact exchange falls from 100% at short range to 8% at long range, which is the inverse of the crystal's electronic permittivity, and is half way between at 0.4 Å. Where a band edge is made of d levels whose shell isn't full, DD-RSH-CAM's gap can be far too wide: by 1 to 3 eV in the monoxides from MnO to NiO (Liu et al., 2020, J. Phys.: Condens. Matter 32, 015502). In our tests it is 0.7 eV too wide in TiO₂, whose shell is empty, and in LiCoO₂, whose cobalt has no moment, it is 6.5 eV where HSE06 gives 4.2.", "At each structure's end our DFT code searched for a lower electronic state, with the net spin free. The atoms were held in that search, so it can miss a state that is lower only once they have moved. At a charge of −3 it found a state 0.44 eV lower, with a net moment of 0.0 μB, which isn't counted, since the host's atoms take moments in it.", "With r²SCAN+rVV10, VASP also relaxed the states that are stable or nearly so in a larger supercell, of 114 atoms whose images lie 14.4 Å apart, and corrected them likewise. That changed their energies by −0.08 eV at +1, −0.06 eV at 0 and −0.06 eV at −1. In that cell they and the perfect crystal were last relaxed with four k-points in place of one, which by itself changed their energies by up to 0.01 eV. DD-RSH-CAM wasn't run in that cell, and its energies at those charges are given the same changes. Any other charge takes the change of the nearest one that was repeated.", "As the Fermi level rises through the gap, the defect's charge goes from +1 to 0, then −1. (+1/0) lies 0.29 eV above the valence-band top and 1.10 eV below the conduction-band bottom. (0/−1) lies 0.64 eV above the valence-band top and 0.75 eV below the conduction-band bottom.", "Counting from the valence-band top, the study from r²SCAN+rVV10's energies, in HSE06's gap of 1.4 eV, has (+1/0) at 0.42 eV; (0/−1) at 0.82 eV. That puts (+1/0) 0.98 eV and (0/−1) 0.57 eV below HSE06's conduction-band bottom.", "At a charge of +1, it has 3 Mo at 2.07 Å, where Se had 3 Mo at 2.51 Å, and lies 0.7 Å off the site. At a charge of 0, with one unpaired electron and 70% of the atoms' spin on two Mo, it has 3 Mo at 2.03 to 2.10 Å, where Se had 3 Mo at 2.51 Å, and lies 0.8 Å off the site. At a charge of −1, with two unpaired electrons and 76% of the atoms' spin on three Mo, it has 3 Mo at 2.00 to 2.18 Å, where Se had 3 Mo at 2.51 Å, and lies 0.8 Å off the site.", "The defect's own relaxation in DD-RSH-CAM gained 0.00 eV at +1, 0.02 eV at 0, 0.01 eV at −1, 0.09 eV at −2 and 0.01 eV at −3.", "At a charge of 0 the defect can capture an electron from the conduction-band bottom, which frees 0.75 eV. The atoms then move, by 1.3 amu^½ Å in mass-weighted distance, and give 0.08 eV to phonons, so the emission peaks at 0.66 eV. By the forces that set off that motion, the phonons' mean energy is 40 meV, and so the Huang–Rhys factor is 2.1. That makes the band 0.14 eV wide at half its height in the cold, and 0.17 eV at 300 K. The two states' parabolas cross 1.3 eV up, which is the classical barrier to capture without light. Any error in DD-RSH-CAM's gap passes into these energies. Stiff modes rule the phonons' mean energy, so the Huang–Rhys factor is a lower bound. This hybrid's light, as it's calculated here, wasn't checked against measurement."]}, "run_times": ["HSE06 single point, with a search for lower states, in our DFT code (54 atoms): 2,415 s on 8 vCPUs (Intel Xeon).", "HSE06 relaxation, with a search for lower states, in our DFT code, 7 runs (54 atoms): 752 to 6,074 s each on 8 vCPUs (AMD EPYC, Intel Xeon).", "HSE06 band edges of the host in our DFT code, 2 runs (6 atoms): 9 to 19 s each on 16 vCPUs (AMD EPYC, Intel Xeon).", "HSE06 relaxation of the host's own cell in our DFT code (6 atoms): 10 s on 8 vCPUs (AMD EPYC).", "DD-RSH-CAM single point, with a search for lower states, in our DFT code, 2 runs (54 atoms): 996 to 1,150 s each on 8 vCPUs (AMD EPYC, Intel Xeon).", "DD-RSH-CAM relaxation, with a search for lower states, in our DFT code, 8 runs (54 atoms): 788 to 14,402 s each on 8 vCPUs (AMD EPYC, Intel Xeon).", "DD-RSH-CAM band edges of the host in our DFT code, 2 runs (6 atoms): 12 to 29 s each on 16 vCPUs (Intel Xeon).", "DD-RSH-CAM relaxation of the host's own cell in our DFT code (6 atoms): 13 s on 8 vCPUs (AMD EPYC).", "HSE06 single point, with a search for lower states, in our DFT code (54 atoms): 20 s on one H100.", "HSE06 relaxation, with a search for lower states, in our DFT code (54 atoms): 39 s on one H100.", "HSE06 single point of a reference in our DFT code, 2 runs (2 to 3 atoms): 5 to 26 s each on 8 vCPUs (AMD EPYC).", "r²SCAN+rVV10 single point, with a search for lower states, in our DFT code, 4 runs (54 atoms): 181 to 534 s each on 8 vCPUs (AMD EPYC, Intel Xeon).", "r²SCAN+rVV10 single point of a reference in our DFT code, 2 runs (2 to 3 atoms): 4 to 6 s each on 8 vCPUs (AMD EPYC, Intel Xeon).", "G₀W₀ of the host in our DFT code (6 atoms): 8 s on 16 vCPUs (AMD EPYC).", "G₀W₀ of a doped supercell in our DFT code (54 atoms): 120 s on 16 vCPUs (Intel Xeon)."]}